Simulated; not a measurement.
{"formula": "RuAl2", "space_group": "Fddd", "property": "Bader charges", "method": {"name": "r²SCAN, with Bader's analysis of the density", "program": "our DFT code", "known_error": "In our tests on over 100 crystals, our DFT code's and VASP's mean charges of an element differed by 0.01 e in the median, and by about 0.3 e at most, in perchlorates, where our DFT code's match a calculation with all the electrons."}, "notes": ["A Bader charge is not an oxidation state: in a salt it's usually smaller, and in an alloy it also counts how the atoms share the space.", "Our own script averages the atoms' charges, and gives any maximum of the density on a bond between two like atoms of a non-metal or metalloid to those atoms.", "The remaining notes are on the crystal's structure and ground state.", "In an intermetallic compound, boride, carbide or silicide of a transition metal, the gap in r²SCAN can be too wide as well as too narrow."], "values": {"mean_charges_e": {"Ru": -3.52, "Al": 1.76}, "mean_basin_volumes_Å3": {"Ru": 28.3, "Al": 6.4}}, "structure": {"origin_choice": 2, "cell": {"a": 4.706, "b": 7.979, "c": 8.783}, "sites": [["Ru", "8a", 0.125, 0.125, 0.125], ["Al", "16f", 0.125, 0.454, 0.125]], "relaxed_in": "r²SCAN", "starting_structure": "a calculated one from the Materials Project"}, "ground_state": {"method": "r²SCAN", "program": "our DFT code", "energy_above_hull_meV_per_atom": 0, "magnetic_order": "none"}, "run_times": {"this_property": ["Our DFT code, r²SCAN single point with Bader charges (6 atoms, 8×8×8 k-mesh): 20 s on 4 vCPUs (AMD EPYC)."]}}